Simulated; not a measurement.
{"formula": "Nb5In2", "space_group": "C2/m", "property": "relaxed structure and formation energy", "method": {"name": "r²SCAN", "program": "dft", "known_error": "On alloys and other crystals with few anions or none in our tests, it missed measured formation enthalpies by 0.05 eV per atom and volumes by 1.5% on average. Its competing phases and elements may have used any of our builds. Put on one zero, their energies agreed within 0.13 meV per atom in nine of ten, but about one magnetic run in fifty ended in another state."}, "notes": ["A learned potential took the relaxation's first steps, and DFT finished it. No distortion of lower symmetry was looked for, except any that an order of spins or orbitals brings, so the crystal may be unstable against one.", "The hull is built from a list of measured and predicted phases of these elements, in the same method. Most of those were relaxed by a learned potential and then loosely by DFT, which in a few left the potential's cell as it was.", "In our tests the cohesive energies of 22 transition metals missed by 0.4 eV per atom on average, and a compound carries its elements' errors in proportion.", "The states at the Fermi level are averaged over about 0.1 eV.", "A label such as Nb1 counts that element's sites, in the structure's order.", "The formation energy is relative to bcc Nb and tetragonal In.", "Our list of phases has no other structure of this formula, so none was compared."], "values": {"formation_energy_eV_per_atom": -0.032, "energy_above_hull_meV_per_atom": 56, "cohesive_energy_eV_per_atom": 5.31, "band_gap_eV": 0.0, "states_at_fermi_level_per_eV_per_atom": 0.88, "unenhanced_sommerfeld_coefficient_mJ_per_K2_per_mol_of_atoms": 2.07, "density_g_per_cm3": 8.66, "volume_Å3_per_atom": 19.01, "magnetic_order": "none", "dimensions_of_bonding": 3, "is_polar": false, "nearest_neighbours_Å": {"Nb–Nb": 2.77, "Nb–In": 2.95}, "neighbours": {"Nb1": "10 Nb (4 at 2.77 and 6 at 3.31 to 3.56 Å) and 4 In at 2.95 Å", "Nb2": "9 Nb (4 at 2.85 to 2.88 and 5 at 3.33 to 3.56 Å) and 5 In (2 at 2.96, 2 at 3.00 and 1 at 3.04 Å)", "Nb3": "10 Nb (6 at 2.77 to 2.95 and 4 at 3.31 to 3.56 Å) and 4 In (2 at 2.98, 1 at 3.13 and 1 at 3.20 Å)", "In": "11 Nb at 2.95 to 3.20 Å and 1 In at 3.43 Å"}, "lowest_mixture_of_other_formulas": [{"formula": "Nb3In", "space_group": "P4/mmm", "share_of_atoms": 0.923, "formation_energy_eV_per_atom": -0.085, "structure_is_from": "Alexandria"}, {"formula": "Nb2In5", "space_group": "P4/mbm", "share_of_atoms": 0.077, "formation_energy_eV_per_atom": -0.135, "structure_is_by_analogy": true}], "energy_above_that_mixture_meV_per_atom": 56}, "structure": {"cell": {"a": 10.082, "b": 3.565, "c": 7.452, "beta": 96.56}, "sites": [["Nb", "2a", 0, 0, 0], ["Nb", "4i", 0.1488, 0, 0.4229], ["Nb", "4i", 0.3022, 0, 0.8665], ["In", "4i", 0.4202, 0, 0.2837]], "relaxed_in": "r²SCAN", "before_relaxation": {"source": "a calculated one from the Alexandria database", "space_group": "C2/m", "cell": {"a": 10.131, "b": 3.576, "c": 7.48, "beta": 96.28}, "sites": [["Nb", "2a", 0, 0, 0], ["Nb", "4i", 0.149, 0, 0.4225], ["Nb", "4i", 0.3018, 0, 0.8661], ["In", "4i", 0.4207, 0, 0.2839]]}}, "notes_on_the_results": {"notes": ["The relaxed crystal is itself among the listed phases, one from Alexandria.", "No lower state came from starting with parallel or opposed spins."]}, "run_times": {"relaxation_and_ground_state": ["The learned potential PET-MAD, first guess at the structure, which DFT may not use (7 atoms): 15 s on 4 vCPUs (AMD EPYC).", "r²SCAN single point, 9 runs (7 atoms): from 5 s (81 k-points, spin-polarised) to 29 s (240 k-points, spin-polarised, light settings) on 4 vCPUs, summing to 2.7 min.", "r²SCAN single point, 3 runs: from 6 s (7 atoms, 240 k-points, spin-polarised, light settings) to 7 s (7 atoms, 750 k-points) on 16 vCPUs (AMD EPYC), summing to 19 s.", "r²SCAN relaxation (7 atoms, 375 k-points, 5 steps): 24 s on 4 vCPUs (Intel Xeon 6975P-C).", "r²SCAN single point with band energies (7 atoms, 384 k-points, bands at 448 k-points): 19 s on 4 vCPUs (Intel Xeon 6975P-C).", "Together these used 20 vCPU-minutes."]}}